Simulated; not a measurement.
{"formula": "BiScTe3", "space_group": "R3m", "property": "point defect", "of": {"defect": "V on Sc's site"}, "method": {"name": "HSE06 supercell at one k-point, with the atoms held where r²SCAN+rVV10 left them after a search in PBEsol, and corrected for its size", "program": "VASP 6.6.1, with our DFT code for the band gap and the permittivities, and pydefect 0.10.1 for the correction", "known_error": "Twelve levels of V to Ni in five semiconductors, none an oxide or halide, lay 0.2 eV too near the valence band on average and up to 0.75."}, "notes": ["Charges from +2 to −4 were calculated, in a supercell of 50 atoms whose images lie 11.2 Å apart. There, at one mean-value k-point, away from Γ, VASP relaxed 39 defect structures with PBEsol, and then, with r²SCAN+rVV10, the best at each charge that the defect held. A relaxation stops, often at its first step in the second functional, once it is predicted to gain under 4 meV more in the first or 8 meV in the second, and that gain is counted. One that runs out of steps may have up to 50 meV left. The size correction (after Kumagai and Oba) uses a static permittivity of 17 to 43 by axis.", "Where V has a partly filled d or f shell, its levels are less sure, since its structures and spins come from semilocal functionals, and a hybrid too can misplace such a shell.", "Only the nearest neighbours are listed, so longer bonds may be left out.", "The remaining notes are on the crystal's structure and ground state.", "Without spin–orbit coupling, the gap in r²SCAN+rVV10 of a compound of Pb, Bi or Po can be far wider than the real one, as it is in PbTe and Bi₂Te₃.", "With spin–orbit coupling a gap in r²SCAN+rVV10 is usually too narrow, so it needn't be nearer the real one than the gap without."], "structure": {"cell": {"a": 4.248, "c": 30.965}, "sites": [["Bi", "3a", 0, 0, 0], ["Sc", "3a", 0, 0, 0.2038], ["Te", "3a", 0, 0, 0.3895], ["Te", "3a", 0, 0, 0.5946], ["Te", "3a", 0, 0, 0.8221]], "relaxed_in": "r²SCAN+rVV10", "starting_structure": "a calculated one, made by putting other elements into a structure from the Materials Project or the Crystallography Open Database and relaxing it with the learned potential PET-OMat"}, "values": {"host_band_gap_eV": 1.29}, "ground_state": {"method": "r²SCAN+rVV10", "program": "our DFT code", "energy_above_hull_meV_per_atom": 23, "magnetic_order": "none"}, "notes_on_the_results": {"notes": ["VASP then ran HSE06 on five of the defect's structures and on the perfect cell, with the atoms held. Those are the states that were stable in r²SCAN or might become so, with any other spin that lay lowest in PBEsol but that neither of the two could hold, and the hybrid hasn't tested any other charge. The valence-band top is the perfect cell's highest level, moved by r²SCAN's step from its k-point to the true top, and the gap of 1.3 eV is HSE06's by our DFT code. Spin–orbit coupling is left out, and may narrow that gap by up to about 1 eV.", "As the Fermi level rises through the gap, the defect's charge goes from 0 to −1. (0/−1) lies 0.24 eV above the valence-band top and 1.05 eV below the conduction-band bottom. No positive state was found to be stable in the gap (though the crossing (+1/0) lies only 0.36 eV inside the valence band).", "Counting from the valence-band top, the study from r²SCAN+rVV10's energies, in the same gap, has (0/−1) at 0.24 eV.", "At a charge of 0, with two unpaired electrons and 88% of the atoms' spin on one V, it has 6 Te at 2.78 to 2.93 Å, where Sc had 6 Te at 2.87 to 3.03 Å. At a charge of −1, with three unpaired electrons and 94% of the atoms' spin on one V, it has 6 Te at 2.86 to 2.95 Å, where Sc had 6 Te at 2.87 to 3.03 Å.", "In HSE06 some of the charge is in a band at a charge of −2 and −4, so those are left out."]}, "run_times": {"this_property": ["Our DFT code, r²SCAN single point, 2 runs (5 atoms): 5 s (64 k-points) and 17 s (338 k-points) on 4 vCPUs (Intel Xeon).", "Our DFT code, r²SCAN single point with band energies, 5 runs (5 atoms): from 4 s (121 k-points, bands at 4 k-points) to 8 s (64 k-points, bands at 49 k-points) on 4 vCPUs, summing to 30 s.", "Our DFT code, HSE06 single point with band energies (5 atoms, 100 k-points, bands at 3 k-points): 93 s on 16 vCPUs (AMD EPYC).", "Our DFT code, r²SCAN DFPT Γ-point phonons, permittivity and Born charges with their ground state (5 atoms, 169 k-points, further k-points of its own for the field's response): 38 s on 16 vCPUs (AMD EPYC).", "pydefect, finite-size charge corrections, 45 runs: 2 to 3 s each on 4 vCPUs, summing to 1.9 min.", "Its runs, timed or not, include those on the perfect crystal, and the semilocal search for the defect's structures."]}}